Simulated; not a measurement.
{"formula": "Ba4Ru3OsO12", "space_group": "R-3m", "property": "relaxed structure and formation energy", "method": {"name": "r²SCAN", "program": "dft", "known_error": "On oxides and halides in our tests, it missed measured formation enthalpies by 0.07 eV per atom and volumes by 1% on average. Its competing phases and elements may have used any of our builds. Put on one zero, their energies agreed within 0.13 meV per atom in nine of ten, but about one magnetic run in fifty ended in another state."}, "notes": ["A learned potential took the relaxation's first steps, and DFT finished it. No distortion of lower symmetry was looked for, except any that an order of spins or orbitals brings, so the crystal may be unstable against one.", "The values with spin–orbit coupling rest on a further run, with no atom moved and the spins started along c. All the others leave it out.", "The hull is built from a list of measured and predicted phases of these elements, in the same method. Most of those were relaxed by a learned potential and then loosely by DFT, which in a few left the potential's cell as it was.", "In our tests the cohesive energies of 22 transition metals missed by 0.4 eV per atom on average, and a compound carries its elements' errors in proportion.", "The states at the Fermi level are averaged over about 0.1 eV.", "A label such as Ba1 counts that element's sites, in the structure's order.", "The formation energy is relative to bcc Ba, hcp Ru, hcp Os and O₂ molecules.", "Our list of phases has no other structure of this formula, so none was compared.", "Without a U, r²SCAN can turn an insulating oxide or halide with moments into a metal.", "The magnetic orders were compared without spin–orbit coupling, which is strong on Ru and Os, and can change which is lowest.", "r²SCAN can give a metal moments that are too large, or that the real one lacks, and can choose the wrong order."], "values": {"formation_energy_eV_per_atom": -2.039, "energy_above_hull_meV_per_atom": 0, "cohesive_energy_eV_per_atom": 5.5, "band_gap_eV": 0.0, "states_at_fermi_level_per_eV_per_atom": 0.35, "unenhanced_sommerfeld_coefficient_mJ_per_K2_per_mol_of_atoms": 0.82, "density_g_per_cm3": 7.56, "volume_Å3_per_atom": 13.57, "magnetic_order": "antiferromagnetic", "kind_of_order_is_decided_in_this_method": true, "net_moment_μB_per_formula_unit": 0.0, "formation_energy_with_spin_orbit_eV_per_atom": -2.042, "band_gap_with_spin_orbit_eV": 0.0, "states_at_fermi_level_with_spin_orbit_per_eV_per_atom": 0.31, "dimensions_of_bonding": 3, "is_polar": false, "nearest_neighbours_Å": {"Os–O": 1.95, "Ru–O": 1.99, "Ba–O": 2.77}, "neighbours": {"Ba1": "12 O (3 at 2.77, 6 at 2.88 and 3 at 2.98 Å) [BaO₁₂ cuboctahedron]", "Ba2": "12 O (6 at 2.88, 3 at 2.96 and 3 at 3.00 Å) [BaO₁₂ anticuboctahedron]", "Ru1": "6 O at 2.02 Å and 2 Ru at 2.52 Å [RuO₆ octahedron, angles 84 to 96°]", "Ru2": "6 O (3 at 1.99 and 3 at 2.05 Å) and 1 Ru at 2.52 Å [RuO₆ octahedron, angles 85 to 93°]", "Os": "6 O at 1.95 Å [OsO₆ octahedron]", "O1": "2 Ru at 1.99 and 2.02 Å (78° apart) and 4 Ba (1 at 2.77, 2 at 2.88 and 1 at 2.96 Å)", "O2": "1 Os at 1.95 Å, 1 Ru at 2.05 Å (Os–O–Ru 178°) and 4 Ba (2 at 2.88, 1 at 2.98 and 1 at 3.00 Å)"}, "shortest_distances_of_other_pairs_Å": {"Ba–Ru": 3.44, "Ba–Os": 3.57, "Ba–Ba": 3.98, "Ru–Os": 3.99}, "lowest_mixture_of_other_formulas": [{"formula": "BaRuO3", "space_group": "P6_3/mmc", "share_of_atoms": 0.75, "formation_energy_eV_per_atom": -2.047, "structure_is_from": "the Materials Project"}, {"formula": "Ba2OsO5", "space_group": "Pnma", "share_of_atoms": 0.15, "formation_energy_eV_per_atom": -2.258, "structure_is_by_analogy": true}, {"formula": "Ba2Os3O9", "space_group": "I23", "share_of_atoms": 0.087, "formation_energy_eV_per_atom": -1.839, "structure_is_by_analogy": true}, {"formula": "Os", "share_of_atoms": 0.013}], "energy_above_that_mixture_meV_per_atom": -4}, "structure": {"cell": {"a": 5.743, "c": 28.496}, "sites": [["Ba", "6c", 0, 0, 0.2132], ["Ba", "6c", 0, 0, 0.3719], ["Ru", "3a", 0, 0, 0], ["Ru", "6c", 0, 0, 0.0885], ["Os", "3b", 0, 0, 0.5], ["O", "18h", 0.1565, 0.8435, 0.9548], ["O", "18h", 0.1611, 0.8389, 0.539]], "relaxed_in": "r²SCAN", "before_relaxation": {"source": "a guess, made by putting other elements into another crystal's structure, and relaxing or resizing it with learned potentials", "space_group": "R-3m", "cell": {"a": 5.739, "c": 28.318}, "sites": [["Ba", "6c", 0, 0, 0.214], ["Ba", "6c", 0, 0, 0.3706], ["Ru", "3a", 0, 0, 0], ["Ru", "6c", 0, 0, 0.0893], ["Os", "3b", 0, 0, 0.5], ["O", "18h", 0.1571, 0.8429, 0.9554], ["O", "18h", 0.1606, 0.8394, 0.539]]}}, "notes_on_the_results": {"notes": ["Through its 12 O, Ba1 shares faces with 7 Ba, 4 Ru and 3 Os, and corners with 9 Ba and 3 Ru. Through its 12 O, Ba2 shares faces with 7 Ba, 6 Ru and 1 Os, and corners with 9 Ba and 3 Ru. Through its 6 O, Ru1 shares faces with 6 Ba and 2 Ru, and corners with 6 Ba. Through its 6 O, Ru2 shares faces with 7 Ba and 1 Ru, and corners with 3 Ba and 3 Os. Through its 6 O, Os shares faces with 8 Ba, and corners with 6 Ru.", "The relaxed crystal is itself among the listed phases, one built by analogy with a form of Ba₄Ru₃NbO₁₂."]}, "run_times": {"relaxation_and_ground_state": ["The learned potential PET-MAD, first guess at the structure, which DFT may not use (20 atoms): 12 s on 4 vCPUs (AMD EPYC).", "r²SCAN single point, 8 runs (20 atoms): from 17 s (108 k-points, light settings) to 54 s (108 k-points, spin-polarised, light settings) on 4 vCPUs (Intel Xeon), summing to 4.5 min.", "r²SCAN single point, 17 runs (spin-polarised): from 10 s (20 atoms, 64 k-points, light settings) to 59 s (20 atoms, 392 k-points) on 16 vCPUs (Intel Xeon), summing to 7.9 min.", "r²SCAN relaxation (20 atoms, 196 k-points, spin-polarised, 7 steps): 5.3 min on 16 vCPUs (Intel Xeon).", "r²SCAN single point (20 atoms, 108 k-points, spin-polarised, light settings): 46 s on 4 vCPUs (Intel Xeon).", "r²SCAN single point (20 atoms, 64 k-points, spin-polarised, light settings): 14 s on 16 vCPUs (Intel Xeon).", "r²SCAN relaxation, 2 runs (spin-polarised, 6 steps): 41 s (20 atoms, 196 k-points) and 54 s (40 atoms, 100 k-points) on 16 vCPUs (Intel Xeon).", "r²SCAN single point with band energies (40 atoms, 196 k-points, bands at 59 k-points, spin-polarised): 76 s on 16 vCPUs (Intel Xeon).", "r²SCAN single point with density of states (40 atoms, 49 k-points, 392-point k-mesh for the density of states, spin-polarised): 47 s on 16 vCPUs (Intel Xeon).", "r²SCAN+SOC single point with density of states (40 atoms, 49 k-points, 392-point k-mesh for the density of states): 3.7 min on 16 vCPUs (Intel Xeon).", "Together these used 5.9 vCPU-hours."]}}